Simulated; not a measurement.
{"material": "amorphous SiO₂/largely crystalline HfO₂ with an oxide layer of 75% Ac and 25% Lu", "family": "dipole layers between amorphous silica and largely crystalline hafnia", "design": {"dopant": "Ac", "codopant": "Lu", "share": 25}, "added_cations_1e14_per_cm2": {"Ac": 5.44, "Lu": 1.81}, "method": "Learned potentials made this structure. NEP89 quenched the two films, and PET-MAD relaxed them, and then, with every mass set to 25 u, melted the middle of the stack at 5000 K, held it at 3200 K for 4.5 ps, cooled it to 1400 K in 9 ps and then to 100 K, and relaxed it. r²SCAN at 500 eV (PAW, Γ point, dipole correction) then relaxed it for up to 12 steps, towards 0.12 eV/Å. Atoms tagged 0 stayed where the potentials put them, and those tagged 2 moved as one body. The undoped stacks' and crystalline oxides' values were calculated beforehand in the DFT code, with the same PAW files. A threshold shift is the vacuum step of a blank, which is the same stack with a layer of HfO₂, less this stack's.", "check_against_measurements": "This method missed its check: for six elements, differences between mean shifts were 0.32 V off, where 0.25 was allowed and predicting no change gives 0.44. That supports a large change's direction, and not its size. The other quantities are unchecked. No measured shift was compared for Ac. No measured shift was compared for Lu.", "limits": "There is no silicon channel, gate metal or fixed charge, and the layer was put at the interface by hand. The potentials have no explicit long-range electrostatics. PET-MAD's energies favour large dipoles more than r²SCAN's do, so it probably exaggerates differences between layers. The slab's free faces can set its gap. The melt's height is fixed by an assumed volume for each oxide, which the added thickness mostly repeats.", "note": "This is one small glass. Its step scatters from glass to glass by 0.6 to 1.2 V, depending on the layer, so only the mean of many is a prediction. A state's shares are as the DFT code divides it among the atoms, and another division would give other shares.", "zero_of_the_shifts": "The blank only adds HfO₂ to HfO₂, which should shift nothing, yet its vacuum step lies 0.26 ± 0.05 V from that of the stack with no layer, for an unknown cause. So the zero of these shifts is unsure by about that much, and those from the blank were mostly more negative than the measured ones.", "threshold_shift_of_all_cells_V": {"mean": -0.499, "standard_error": 0.071, "cells": 128, "mean_from_the_stack_with_no_layer": -0.234}, "r2SCAN": {"vacuum_step_hafnia_less_silica_eV": -1.449, "slab_gap_eV": 3.766, "highest_filled_state_shares": {"Si": 0.02, "O": 0.88, "Hf": 0.0, "Ac": 0.01, "Lu": 0.09}, "lowest_empty_state_shares": {"Si": 0.0, "O": 0.43, "Hf": 0.57, "Ac": 0.0, "Lu": 0.0}, "threshold_shift_V": -0.167, "largest_force_left_eV_per_angstrom": 0.112, "dopants": {"Ac": {"effective_coordination_number": 5.78, "oxygen_bond_angstrom": 2.554, "share_of_its_oxygens_on_Si": 0.41, "share_of_its_oxygens_on_Hf": 0.59}, "Lu": {"effective_coordination_number": 5.18, "oxygen_bond_angstrom": 2.202, "share_of_its_oxygens_on_Si": 0.67, "share_of_its_oxygens_on_Hf": 0.11}}, "Si_O_Si_bridges": 43, "oxygens_on_one_Si": 11, "O_O_bonds": 0}, "structure_from_the_learned_potentials": {"cell_angstrom": [10.5, 10.5, 30.0], "elements": "Si O Si O O O O O O Si O O O O Si Si O Si O Si O O O O Si O Si Si O O Si O O Si Si Si O O O Si O Si O O O Si Si Si Si O O O O O O O O O O O Si Si O O Si O O Si O O O O Hf O O O O O O O O O O O Hf Hf Hf O Hf O O O O O Hf Hf O O Hf O Hf O O O Hf O O O O Hf Hf O O Hf O O O O Hf Hf O O Hf Hf O O Hf O O Hf O O O Hf Hf O O O Hf O Hf O Hf O Ac Lu Ac O O O Ac O O Ac O O Ac Ac O O O O O Lu", "tags": "11101010110010101110000110000110000010011010110111100110111000100001110011112122211211121222111221212222121122212221211121121112211112211221222211111111111111111111", "positions_angstrom": [[3.093, 9.865, 11.752], [10.257, 0.913, 10.412], [8.099, 1.438, 16.059], [9.895, 1.526, 6.416], [6.157, 3.046, 12.432], [2.95, 8.216, 5.694], [1.611, 10.315, 12.25], [3.954, 6.67, 9.119], [8.869, 2.848, 12.632], [6.201, 0.287, 13.901], [7.539, 0.433, 5.648], [5.524, 9.154, 5.619], [1.159, 7.347, 12.185], [8.316, 4.594, 8.06], [6.795, 9.108, 11.207], [4.426, 3.384, 8.942], [1.102, 2.529, 13.404], [7.214, 4.541, 9.186], [3.542, 3.165, 12.732], [0.412, 2.685, 6.959], [1.203, 8.597, 7.605], [1.874, 0.763, 8.584], [1.94, 2.366, 6.543], [7.226, 6.002, 9.924], [8.012, 6.325, 11.284], [10.326, 4.081, 6.394], [7.068, 9.426, 6.089], [8.041, 10.284, 8.689], [0.317, 2.795, 8.588], [5.546, 8.489, 10.362], [1.987, 3.23, 12.206], [9.375, 7.399, 7.64], [2.1, 6.208, 7.188], [9.219, 7.242, 6.022], [4.06, 9.236, 6.349], [2.875, 1.327, 7.394], [1.743, 2.461, 10.808], [3.12, 4.274, 8.614], [8.546, 5.795, 5.697], [7.628, 3.521, 11.914], [3.488, 8.757, 12.913], [1.636, 7.568, 6.416], [7.632, 7.813, 11.76], [5.764, 4.244, 8.589], [7.674, 3.471, 10.311], [4.679, 2.15, 12.036], [8.265, 1.59, 6.525], [4.224, 8.298, 9.389], [0.52, 6.899, 10.785], [4.622, 2.913, 10.489], [7.665, 10.034, 10.218], [0.289, 7.352, 5.489], [3.415, 0.221, 6.35], [9.63, 6.088, 11.219], [3.078, 8.975, 10.329], [9.588, 9.929, 8.353], [7.607, 5.162, 12.396], [4.06, 0.67, 11.497], [6.616, 10.102, 12.467], [7.849, 1.303, 8.103], [10.303, 8.498, 8.403], [2.657, 5.803, 8.663], [1.51, 6.069, 9.798], [7.112, 9.356, 7.721], [8.732, 4.411, 6.516], [4.313, 8.902, 7.9], [8.168, 8.371, 5.488], [0.897, 1.663, 9.604], [7.327, 2.757, 16.698], [10.457, 8.153, 9.959], [4.19, 2.051, 8.039], [7.878, 3.098, 6.023], [2.77, 8.909, 17.357], [2.273, 10.32, 18.645], [2.27, 9.782, 15.692], [9.605, 2.142, 16.153], [0.727, 4.111, 24.511], [1.245, 7.495, 17.249], [4.228, 4.112, 24.511], [0.728, 9.361, 24.512], [9.48, 1.702, 22.502], [4.304, 0.899, 20.776], [9.642, 3.957, 19.078], [7.728, 9.36, 24.511], [5.66, 2.837, 20.824], [5.406, 7.899, 15.804], [7.019, 6.737, 18.761], [4.229, 9.36, 24.511], [2.347, 1.057, 20.192], [5.979, 9.678, 22.692], [5.976, 1.704, 22.502], [9.479, 9.677, 22.691], [4.782, 9.24, 17.471], [4.225, 4.301, 20.691], [4.284, 3.998, 18.193], [2.477, 8.21, 24.082], [4.225, 6.92, 24.449], [3.802, 4.131, 16.286], [9.479, 2.96, 24.084], [10.055, 7.957, 19.55], [4.229, 5.545, 22.981], [7.73, 4.111, 24.512], [7.731, 6.919, 24.452], [4.23, 1.67, 24.458], [9.664, 6.044, 19.943], [2.478, 4.429, 22.693], [8.312, 4.922, 15.432], [9.464, 0.782, 19.1], [9.479, 4.424, 22.689], [5.979, 2.96, 24.085], [9.479, 8.209, 24.083], [5.503, 2.509, 18.866], [0.728, 6.918, 24.456], [4.23, 0.298, 22.986], [2.472, 6.956, 22.498], [7.532, 8.645, 19.206], [0.729, 1.67, 24.457], [7.463, 1.169, 14.553], [2.174, 5.82, 16.57], [9.402, 9.681, 20.337], [2.48, 1.708, 22.504], [7.794, 5.99, 20.532], [9.392, 2.323, 20.373], [2.478, 2.962, 24.086], [0.659, 0.044, 20.923], [0.923, 2.671, 20.666], [2.2, 4.188, 20.332], [5.98, 4.428, 22.694], [5.979, 6.953, 22.5], [9.162, 4.09, 17.028], [8.806, 6.079, 18.012], [5.849, 9.57, 14.873], [0.825, 5.514, 20.876], [7.73, 0.295, 22.984], [0.728, 5.547, 22.982], [0.001, 0.083, 14.381], [2.588, 5.169, 18.577], [7.728, 1.669, 24.454], [0.73, 0.297, 22.985], [0.483, 4.554, 16.292], [7.731, 5.544, 22.982], [9.482, 6.953, 22.5], [5.978, 8.21, 24.082], [2.48, 9.681, 22.694], [10.257, 5.438, 13.862], [1.243, 8.855, 13.906], [3.477, 6.342, 12.706], [2.806, 2.648, 19.01], [5.65, 5.423, 18.271], [3.72, 7.144, 16.632], [6.278, 0.103, 18.748], [2.082, 6.235, 14.595], [7.024, 7.457, 16.765], [9.354, 8.375, 16.766], [1.617, 4.773, 12.215], [7.796, 0.282, 20.924], [6.102, 4.14, 14.903], [1.373, 1.556, 15.6], [5.019, 1.364, 13.645], [7.57, 3.086, 20.656], [7.959, 0.065, 16.87], [5.292, 6.375, 14.433], [10.064, 7.655, 14.683], [10.232, 1.117, 12.474]]}, "structure_after_r2SCAN": {"cell_angstrom": [10.5, 10.5, 30.0], "elements": "Si O Si O O O O O O Si O O O O Si Si O Si O Si O O O O Si O Si Si O O Si O O Si Si Si O O O Si O Si O O O Si Si Si Si O O O O O O O O O O O Si Si O O Si O O Si O O O O Hf O O O O O O O O O O O Hf Hf Hf O Hf O O O O O Hf Hf O O Hf O Hf O O O Hf O O O O Hf Hf O O Hf O O O O Hf Hf O O Hf Hf O O Hf O O Hf O O O Hf Hf O O O Hf O Hf O Hf O Ac Lu Ac O O O Ac O O Ac O O Ac Ac O O O O O Lu", "tags": "11101010110010101110000110000110000010011010110111100110111000100001110011112122211211121222111221212222121122212221211121121112211112211221222211111111111111111111", "positions_angstrom": [[3.091, 9.779, 11.758], [10.233, 0.913, 10.405], [8.211, 1.031, 15.82], [9.895, 1.526, 6.416], [6.184, 2.913, 12.399], [2.95, 8.216, 5.694], [1.598, 10.203, 12.214], [3.954, 6.67, 9.119], [8.91, 2.795, 12.566], [6.156, 0.116, 13.853], [7.539, 0.433, 5.648], [5.524, 9.154, 5.619], [1.159, 7.224, 12.106], [8.316, 4.594, 8.06], [6.792, 9.015, 11.152], [4.426, 3.384, 8.942], [1.112, 2.37, 13.389], [7.215, 4.505, 9.183], [3.553, 3.082, 12.715], [0.412, 2.685, 6.959], [1.203, 8.597, 7.605], [1.874, 0.763, 8.584], [1.94, 2.366, 6.543], [7.181, 5.959, 9.921], [8.006, 6.251, 11.263], [10.326, 4.081, 6.394], [7.068, 9.426, 6.089], [8.041, 10.284, 8.689], [0.317, 2.795, 8.588], [5.577, 8.395, 10.286], [1.988, 3.073, 12.189], [9.375, 7.399, 7.64], [2.1, 6.208, 7.188], [9.219, 7.242, 6.022], [4.06, 9.236, 6.349], [2.875, 1.327, 7.394], [1.83, 2.33, 10.768], [3.12, 4.274, 8.614], [8.546, 5.795, 5.697], [7.633, 3.439, 11.883], [3.487, 8.633, 12.872], [1.636, 7.568, 6.416], [7.669, 7.755, 11.72], [5.764, 4.244, 8.589], [7.669, 3.411, 10.277], [4.692, 2.073, 12.015], [8.265, 1.59, 6.525], [4.231, 8.283, 9.374], [0.474, 6.825, 10.733], [4.633, 2.882, 10.476], [7.654, 10.005, 10.214], [0.289, 7.352, 5.489], [3.415, 0.221, 6.35], [9.609, 5.982, 11.12], [3.091, 8.944, 10.305], [9.588, 9.929, 8.353], [7.614, 5.076, 12.352], [4.062, 0.599, 11.512], [6.452, 9.92, 12.416], [7.849, 1.303, 8.103], [10.303, 8.498, 8.403], [2.657, 5.803, 8.663], [1.488, 6.022, 9.757], [7.112, 9.356, 7.721], [8.732, 4.411, 6.516], [4.313, 8.902, 7.9], [8.168, 8.371, 5.488], [0.889, 1.639, 9.602], [7.3, 2.168, 16.612], [10.432, 8.117, 9.95], [4.19, 2.051, 8.039], [7.878, 3.098, 6.023], [2.614, 8.49, 17.235], [1.795, 9.93, 18.323], [2.288, 9.387, 15.556], [9.643, 1.828, 15.984], [0.304, 3.318, 24.307], [1.112, 7.094, 17.091], [3.806, 3.319, 24.307], [0.306, 8.568, 24.308], [9.058, 0.909, 22.298], [3.854, 0.331, 20.574], [9.28, 3.447, 18.964], [7.306, 8.567, 24.307], [5.186, 2.087, 20.647], [5.177, 7.664, 15.576], [6.717, 6.251, 18.408], [3.807, 8.567, 24.307], [1.917, 0.508, 19.97], [5.557, 8.885, 22.488], [5.554, 0.912, 22.298], [9.057, 8.884, 22.487], [4.611, 8.852, 17.379], [3.867, 3.672, 20.536], [4.016, 3.505, 18.032], [2.055, 7.417, 23.878], [3.803, 6.127, 24.245], [3.448, 3.509, 16.156], [9.057, 2.168, 23.88], [9.84, 7.35, 19.556], [3.806, 4.752, 22.777], [7.308, 3.318, 24.308], [7.308, 6.126, 24.248], [3.808, 0.878, 24.254], [9.244, 5.52, 19.85], [2.056, 3.636, 22.489], [8.148, 4.495, 15.318], [8.968, 0.32, 19.049], [9.057, 3.632, 22.485], [5.556, 2.167, 23.881], [9.057, 7.416, 23.878], [5.107, 1.937, 18.665], [0.306, 6.126, 24.251], [3.808, -0.495, 22.782], [2.05, 6.163, 22.294], [7.479, 8.139, 18.782], [0.307, 0.877, 24.253], [7.575, 0.863, 14.308], [2.035, 5.44, 16.394], [8.984, 9.062, 20.143], [2.058, 0.915, 22.299], [7.311, 5.484, 20.239], [9.046, 1.859, 20.244], [2.056, 2.169, 23.882], [0.293, -0.593, 20.716], [0.596, 2.089, 20.492], [1.853, 3.645, 20.081], [5.558, 3.635, 22.489], [5.557, 6.16, 22.296], [8.996, 3.661, 16.873], [8.538, 5.61, 17.86], [5.759, 9.479, 14.907], [0.386, 4.814, 20.71], [7.308, -0.498, 22.78], [0.306, 4.754, 22.778], [0.005, -0.142, 14.328], [2.419, 4.743, 18.454], [7.306, 0.876, 24.25], [0.308, -0.496, 22.781], [0.321, 4.246, 16.221], [7.308, 4.751, 22.778], [9.06, 6.16, 22.296], [5.556, 7.417, 23.877], [2.057, 8.888, 22.49], [10.188, 5.057, 13.723], [1.155, 8.638, 13.817], [3.408, 6.17, 12.482], [2.394, 2.149, 18.753], [5.551, 4.745, 17.745], [3.636, 6.721, 16.538], [6.356, -0.211, 18.26], [2.014, 5.858, 14.47], [6.751, 7.014, 16.46], [9.217, 7.851, 16.571], [1.539, 4.588, 12.076], [7.276, -0.615, 20.756], [5.862, 3.895, 14.94], [1.492, 1.273, 15.637], [5.044, 1.29, 13.675], [7.132, 2.325, 20.525], [8.143, -0.404, 16.531], [5.108, 6.145, 14.232], [9.999, 7.344, 14.466], [10.197, 0.97, 12.501]]}, "run_times": ["melt and quench of 2 cells with the learned potential PET-MAD, 64 runs (164 atoms): 3,224 to 7,169 s each on 4 vCPUs (AMD EPYC, Intel Xeon).", "r²SCAN relaxation, 128 runs (164 atoms): 343 to 2,541 s each on 16 vCPUs (AMD EPYC, Intel Xeon).", "HSE06 single point, 4 runs (164 atoms): 760 to 2,092 s each on 16 vCPUs (AMD EPYC, Intel Xeon)."]}